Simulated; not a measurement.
{"formula": "Sr6Lu2Al4O15", "space_group": "C2", "property": "electric field gradients and quadrupole couplings", "method": {"name": "r²SCAN", "program": "dft", "known_error": "In our tests on 74 crystals, 83 quadrupole couplings of various elements lay typically 10% from the measured ones, and within 25% four times in five, though small ones can be far off."}, "notes": ["The gradients are for atoms at rest. Vzz is the tensor's principal value of largest size. A coupling is the size of eQVzz/h, for the isotope's tabulated quadrupole moment Q (Stone, IAEA, INDC(NDS)-0833, 2021). A site's number counts its element's sites in the structure's order.", "Spin–orbit coupling is left out, which can move the gradients at and beside Lu. In our tests it moved some heavy elements' by next to nothing, and Bi's in Bi₂Se₃ by over half.", "The remaining notes are on the crystal's structure and ground state.", "The gap in r²SCAN is typically 20 to 30% too narrow, by our tests."], "caution": "Some of these results are doubtful; see the notes after them.", "values": {"sites": {"Sr1": {"Vzz_1e21_V_per_m2": -9.93, "asymmetry": 0.18, "isotope": "87Sr", "quadrupole_coupling_size_MHz": 73.2, "highest_NQR_line_MHz": 12.2}, "Sr2": {"Vzz_1e21_V_per_m2": 5.02, "asymmetry": 0.28, "isotope": "87Sr", "quadrupole_coupling_size_MHz": 37.0, "highest_NQR_line_MHz": 6.12}, "Sr3": {"Vzz_1e21_V_per_m2": 5.79, "asymmetry": 0.63, "isotope": "87Sr", "quadrupole_coupling_size_MHz": 42.7, "highest_NQR_line_MHz": 6.89}, "Sr4": {"Vzz_1e21_V_per_m2": 9.36, "asymmetry": 0.54, "isotope": "87Sr", "quadrupole_coupling_size_MHz": 69.0, "highest_NQR_line_MHz": 11.2}, "Lu": {"Vzz_1e21_V_per_m2": -13.1, "asymmetry": 0.32, "isotope": "175Lu", "quadrupole_coupling_size_MHz": 1109, "highest_NQR_line_MHz": 235}, "Al1": {"Vzz_1e21_V_per_m2": -2.2, "asymmetry": 0.53, "Vzz_axis": "at 21° to its shortest bond (to O)", "isotope": "27Al", "quadrupole_coupling_size_MHz": 7.79, "highest_NQR_line_MHz": 2.23}, "Al2": {"Vzz_1e21_V_per_m2": -2.05, "asymmetry": 0.54, "Vzz_axis": "at 24° to its shortest bond (to O)", "isotope": "27Al", "quadrupole_coupling_size_MHz": 7.27, "highest_NQR_line_MHz": 2.07}, "O1": {"Vzz_1e21_V_per_m2": 1.57, "asymmetry": 0.18, "isotope": "17O", "quadrupole_coupling_size_MHz": 0.971, "highest_NQR_line_MHz": 0.289}, "O2": {"Vzz_1e21_V_per_m2": -1.75, "asymmetry": 0.7, "isotope": "17O", "quadrupole_coupling_size_MHz": 1.08, "highest_NQR_line_MHz": 0.301}, "O3": {"Vzz_1e21_V_per_m2": -1.62, "asymmetry": 0.9, "isotope": "17O", "quadrupole_coupling_size_MHz": 1.0, "highest_NQR_line_MHz": 0.27}, "O4": {"Vzz_1e21_V_per_m2": 1.52, "asymmetry": 0.07, "isotope": "17O", "quadrupole_coupling_size_MHz": 0.942, "highest_NQR_line_MHz": 0.282}, "O5": {"Vzz_1e21_V_per_m2": -2.5, "asymmetry": 0.94, "isotope": "17O", "quadrupole_coupling_size_MHz": 1.55, "highest_NQR_line_MHz": 0.413}, "O6": {"Vzz_1e21_V_per_m2": 1.97, "asymmetry": 0.16, "isotope": "17O", "quadrupole_coupling_size_MHz": 1.22, "highest_NQR_line_MHz": 0.365}, "O7": {"Vzz_1e21_V_per_m2": 1.35, "asymmetry": 0.38, "isotope": "17O", "quadrupole_coupling_size_MHz": 0.835, "highest_NQR_line_MHz": 0.244}, "O8": {"Vzz_1e21_V_per_m2": -0.62, "asymmetry": 0.97, "isotope": "17O", "quadrupole_coupling_size_MHz": 0.384, "highest_NQR_line_MHz": 0.102}}}, "structure": {"cell": {"a": 17.457, "b": 5.705, "c": 7.646, "beta": 90.94}, "sites": [["Sr", "2a", 0, 0, 0], ["Sr", "2b", 0, 0.9358, 0.5], ["Sr", "4c", 0.1603, 0.5582, 0.9694], ["Sr", "4c", 0.1734, 0.5382, 0.5023], ["Lu", "4c", 0.1573, 0.0354, 0.2468], ["Al", "4c", 0.0137, 0.5, 0.2273], ["Al", "4c", 0.1912, 0.0461, 0.756], ["O", "2a", 0, 0.497, 0], ["O", "4c", 0.0466, 0.2173, 0.2742], ["O", "4c", 0.0708, 0.6114, 0.6913], ["O", "4c", 0.0881, 0.7087, 0.2575], ["O", "4c", 0.1382, 0.0315, 0.9506], ["O", "4c", 0.1599, 0.0371, 0.535], ["O", "4c", 0.2391, 0.3196, 0.2271], ["O", "4c", 0.2424, 0.3123, 0.7672]], "relaxed_in": "r²SCAN", "starting_structure": "a guess, made by putting other elements into another crystal's structure, and relaxing or resizing it with learned potentials"}, "ground_state": {"method": "r²SCAN", "program": "dft", "energy_above_hull_meV_per_atom": 0, "magnetic_order": "none"}, "notes_on_the_results": {"notes": ["By Löwdin's projections, Al1's p orbital along the axis of Vzz holds 0.45 electrons, and the two across it 0.43 each on average; Al2's p orbital along the axis of Vzz holds 0.46 electrons, and the two across it 0.42 each on average. These counts move charge from anions to cations, so they compare only between sites with like neighbours, and to about 0.03 electron. In our tests an imbalance of under 0.2 electron followed the gradient poorly.", "Where the asymmetry is near 1, Vzz's sign and axis say little."]}, "run_times": {"this_property": ["r²SCAN single point with electric field gradients (27 atoms, 120 k-points): 22 s on 16 vCPUs (Intel Xeon).", "r²SCAN single point (27 atoms, 120 k-points): 66 s on 16 vCPUs (Intel Xeon).", "Together these used 23 vCPU-minutes."]}}